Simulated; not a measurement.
{"formula": "Sc0.25Mg0.75Pd3", "space_group": "Pm-3m", "property": "random alloy", "of": {"alloy": "Sc1-xMgxPd3", "x": 0.75}, "method": {"name": "r²SCAN on a special quasirandom cell of 64 atoms, at 0 K and without the entropy of mixing", "program": "The DFT code, and icet 4.0 for the arrangement", "known_error": "We have no test on such alloys, and in our tests on eight alloys of two metals, the mixing energy missed the measured or fitted one by 17 meV per atom on average, and by 48 in Cu–Au."}, "notes": ["Neither end member was found to have moments, and the cell was calculated without spin.", "The cell holds only 4 Sc atoms, so it is a rough stand-in for a random alloy.", "The distances are means over each shared site's 12 nearest atoms."], "structure": {"cell": {"a": 3.944}, "sites": [[{"Sc": 0.25, "Mg": 0.75}, "1a", 0, 0, 0], ["Pd", "3c", 0, 0.5, 0.5]], "relaxed_in": "r²SCAN", "starting_structure": "one between the relaxed ScPd3 and MgPd3, both begun in the structure of ScPd3, which is a measured one from the Crystallography Open Database"}, "values": {"mixing_energy_meV_per_atom": 1.6, "interaction_parameter_eV_per_shared_site": 0.034, "formation_energy_eV_per_atom": -0.562, "density_g_per_cm3": 9.44, "volume_Å3_per_atom": 15.33, "volume_above_vegards_law_percent": 0.1, "mean_nearest_neighbour_distances_Å": {"Sc–Pd": 2.79, "Mg–Pd": 2.79}}, "ground_state": {"method": "r²SCAN", "program": "dft", "energy_above_hull_meV_per_atom": 8}, "notes_on_the_results": {"notes": ["Among measured and predicted phases the hull is of MgPd3 (I4/mmm) and ScPd3 (Pm-3m), and lies 6 meV per atom below the end members in this structure, from which the mixing energy is taken.", "The mixing energy takes the end members on the cell's own k-points, and would be 1.8 meV per atom with them on their usual meshes. In our tests on small cells of metals, the k-points left errors of up to 4 meV per atom in the mixing energy.", "The structure is the supercell's average, in ScPd3's symmetry, and the atoms lie up to 0.01 Å from its sites. A learned potential took the relaxation's first steps, and DFT finished it.", "The formation energy is relative to hcp Mg, hcp Sc (ferromagnetic in r²SCAN, unlike the real metal; the moments lower that metal by about 40 meV per Sc atom) and fcc Pd (ferromagnetic in r²SCAN, unlike the real metal; the moments lower that metal by about 10 meV per Pd atom).", "Another structure of this formula, one from Alexandria in space group P4/mmm, lies 1 meV per atom above the crystal, which counts as a tie, and has nearly the same volume."]}, "run_times": {"this_property": ["r²SCAN single point, 4 runs (4 atoms): from 5 s (128 k-points, spin-polarised) to 9 s (500 k-points, spin-polarised, light settings) on 4 vCPUs (AMD EPYC), summing to 24 s.", "r²SCAN relaxation, 2 runs (4 atoms): 7 s (686 k-points, 4 steps) and 13 s (3,456 k-points, 5 steps) on 4 vCPUs (AMD EPYC).", "r²SCAN single point with band energies (4 atoms, 686 k-points, bands at 140 k-points): 8 s on 4 vCPUs (AMD EPYC).", "The learned potential PET-MAD, first guess at the structure, which DFT may not use (4 atoms): 17 s on 4 vCPUs (AMD EPYC).", "r²SCAN single point, 13 runs: from 4 s (4 atoms, 500 k-points, spin-polarised, light settings) to 18 s (8 atoms, 432 k-points, spin-polarised, light settings) on 4 vCPUs, summing to 1.8 min.", "r²SCAN single point (64 atoms, 5×5×5 k-mesh): 5.8 min on 16 vCPUs (AMD EPYC).", "r²SCAN relaxation, 3 runs (4 atoms, 4 steps): from 11 s (686 k-points, spin-polarised) to 17 s (3,456 k-points) on 4 vCPUs (AMD EPYC), summing to 39 s.", "r²SCAN relaxation (64 atoms, 60 k-points, 4 steps): 5.0 min on 16 vCPUs (AMD EPYC).", "r²SCAN single point with band energies (4 atoms, 686 k-points, bands at 140 k-points): 9 s on 4 vCPUs (AMD EPYC).", "The learned potential PET-MAD, relaxations of the shaken end members, with the choice of their supercell (64 atoms): 52 s on 4 vCPUs (AMD EPYC).", "icet and the learned potential PET-MAD, search for a special quasirandom structure, and its relaxation to start DFT from (64 atoms): 25 s on 4 vCPUs (AMD EPYC).", "Together these used 3.2 vCPU-hours.", "Its runs, timed or not, include those on its pure end members."]}}